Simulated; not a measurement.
{"formula": "La2Pd4AuSi3", "space_group": "P-4m2", "property": "optical response and colour of a metal", "method": {"name": "r²SCAN", "program": "dft", "known_error": "In our tests on 21 metals, its reflectance near 633 nm missed the measured one by 4 percentage points in the median, but by 19 to 28 in copper, TiN and AuAl₂, and in an earlier test by 38 in VN."}, "notes": ["The spectrum is that of independent particles, without local fields or spin–orbit coupling. The free electrons' damping isn't calculated, but taken as 0.1 eV. The transitions between bands are smeared by 0.1 eV, and their lifetimes, which would smooth peaks and dips, are left out.", "A reflectance is a flat surface's at normal incidence, and the colour is that of its mirror reflection in daylight. They and ε are means over polarisations. The film is free-standing and has that mean ε, and the sunlight is AM1.5G. The sphere is far smaller than the wavelength, and a value for a range is a mean over photon energy. The dip is the lowest clear local minimum from 390 to 750 nm, and its place is only rough.", "r²SCAN misplaces the f levels of La, so the transitions from or to them are unreliable.", "The lowest plasmon is taken as the first energy at which ε₁ rises through zero with an ε₂ under 2, or under 5 if that zero is sharp. The strongest peak of energy loss can lie far higher. Over 8 eV ε₁ often grazes zero, so the plasmon can be many eV wide, and another zero could have counted. Its energy hasn't been tested against measurement."], "values": {"unscreened_plasma_energy_of_free_electrons_eV": 4.42, "least_unscreened_plasma_energy_over_polarisations_eV": 3.22, "polarisation_of_plasmon_and_onset": "across c", "lowest_plasmon_eV": 13.18, "interband_onset_eV": null, "reflectance_percent": {"450 nm": 48, "550 nm": 46, "633 nm": 50, "650 nm": 52}, "permittivity_at_633_nm": {"ε1": -2.3, "ε2": 13}, "dip_in_reflectance": {"wavelength_nm": 530, "reflectance_percent": 44}, "interband_ε2": {"0.5 eV": 77, "0.75 eV": 49, "1 eV": 28, "1.25 eV": 22, "1.5 eV": 15, "2 eV": 13, "3 eV": 7.5, "5 eV": 7.0}, "plasmonic_quality_−ε1/ε2_at_633_nm": 0.18, "colour_CIELAB": {"L*": 75, "a*": 4, "b*": 0, "C*": 4}, "sunlight_absorbed_by_an_opaque_piece_percent": 40, "daylight_through_a_10_nm_film_percent": 36, "width_of_hyperbolic_range_eV": 0.0, "absorption_of_a_small_sphere_in_water_um2_per_um3": {"400 to 700 nm": 24, "700 to 1350 nm": 6.5}, "mean_interband_ε2_from_800_to_2500_nm": 35}, "structure": {"cell": {"a": 4.322, "c": 10.211}, "sites": [["La", "2g", 0, 0.5, 0.2554], ["Pd", "1a", 0, 0, 0], ["Pd", "1b", 0.5, 0.5, 0], ["Pd", "2g", 0, 0.5, 0.6498], ["Au", "1c", 0.5, 0.5, 0.5], ["Si", "1d", 0, 0, 0.5], ["Si", "2g", 0, 0.5, 0.8819]], "relaxed_in": "r²SCAN", "starting_structure": "a calculated one from the Alexandria database"}, "ground_state": {"method": "r²SCAN", "program": "dft", "energy_above_hull_meV_per_atom": 71, "magnetic_order": "none"}, "notes_on_the_results": {"notes": ["The free electrons' plasma energy is 4.42 eV (4.9 across c and 3.2 along c). The plasmon is given for light polarised across c, where the crystal conducts best. That polarisation's ε₁ first rises through zero at 3.15 eV, but with an ε₂ of 6.9 that is too damped to count as a plasmon. The lowest zero that is sharp, or has little loss, is the plasmon at 13.18 eV.", "For light polarised across c, the ε₂ of the transitions between bands is already over 1 at 0.3 eV, the lowest energy that is looked at, so no onset is given. A clear window, in which it stays under 1 just above the plasmon, is looked for only where the plasmon lies under 5 eV.", "At 633 nm, depending on the polarisation, it reflects 52% across c and 47% along c, a contrast of 5 points.", "The absorption of a small sphere of it in water has no strong, clear peak between 0.5 and 5 eV, but rises to 55 μm² per μm³ by 5 eV. The sphere's plasmon needs ε₁ near −3.5 and a small ε₂.", "From 2.19 eV to 3.14 eV, ε₁ is negative for one polarisation and positive for another, and that is the widest of several such stretches. But to count as hyperbolic it has to be larger in size than ε₂ in both, and no such range is 0.05 eV wide. Within that stretch it comes nearest at 2.64 eV, where ε is −4.8 + 11i across c and 2.2 + 9.9i along c."]}, "run_times": {"this_property": ["r²SCAN single point with independent-particle optics (10 atoms, 294 k-points, 147-point k-mesh for the optics, 166 bands, k·p interpolation between the k-points): 2.0 min on 4 vCPUs (Intel Xeon)."]}}